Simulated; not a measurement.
{"formula": "AgPaSiO5", "space_group": "C2/c", "property": "orbital make-up of the electronic states", "method": {"name": "r²SCAN, with Löwdin's projections of the states", "program": "our DFT code", "known_error": "In our tests on 61 crystals, our DFT code and VASP agreed within 0.05 eV on a centre and 1 point on a share nine times in ten, but another choice of orbitals often changes a share by 10 to 60% of itself, and typically moves a centre by 0.1 eV, or by 0.3 for an early metal's d and 0.7 for a metal's p."}, "notes": ["Our DFT code projects the states on free atoms' orbitals, made orthogonal by Löwdin's method, and our own script averages over energy, so counts and shares are approximate.", "A shell's centre is the mean energy of the middle 80% of its filled states, over all its element's atoms, and its marks are the means around their 10% and 90% points. Its count includes its share of the bonds, so a formally empty shell has one too.", "What a shell has below the lowest energy that is counted, as in the 2s bands of N, O and F, is left out, so its count can be short.", "Energies are from the valence-band top, and states are counted down to −12 eV. A shell may have gaps between its marks, so its centre is a mean and needn't be a level. Weight in a distant band can pull a mark far out, and the centre too.", "In reality the 5f states of Pa are much changed by spin–orbit coupling and by correlation, which are left out, so their figures are only a rough guide.", "The shares of the highest filled and the lowest empty state are means over any states that are degenerate with them. Those within 0.3 eV can differ, since a flatter band nearby can outweigh that state.", "The rest of the states lies in shells that aren't named, such as most elements' outer s, or in no orbital, as between the atoms. Most metals' empty p shells aren't projected on, so their neighbours' counts and shares take in part of that weight.", "The d shell of Pa is wide enough to take in part of the neighbours' states, so its weight in the filled states can be too high.", "The remaining notes are on the crystal's structure and ground state.", "Few compounds of Pa have been made, so a missing competing phase is likelier than usual.", "Where empty 5f levels set the gap, that in r²SCAN can be far narrower than a hybrid functional's, and we haven't tested it against measurement.", "With spin–orbit coupling a gap in r²SCAN is usually too narrow, so it needn't be nearer the real one than the gap without."], "structure": {"cell": {"a": 7.52, "b": 8.918, "c": 8.167, "beta": 117.95}, "sites": [["Ag", "4e", 0, 0.0793, 0.25], ["Pa", "4c", 0.25, 0.25, 0], ["Si", "4e", 0, 0.42, 0.25], ["O", "4e", 0, 0.831, 0.25], ["O", "8f", 0.0507, 0.3081, 0.1186], ["O", "8f", 0.1927, 0.4736, 0.8755]], "relaxed_in": "r²SCAN", "starting_structure": "a calculated one from the Alexandria database"}, "values": {"filled_shells": {"Ag 4d": {"electrons_per_atom": 9.9, "centre_eV": -1.32, "lower_mark_eV": -3.0, "upper_mark_eV": -0.2}, "Pa 6d": {"electrons_per_atom": 1.6, "centre_eV": -3.9, "lower_mark_eV": -5.8, "upper_mark_eV": -2.0}, "Pa 5f": {"electrons_per_atom": 1.5, "centre_eV": -2.56, "lower_mark_eV": -4.4, "upper_mark_eV": -0.8}, "Si 3p": {"electrons_per_atom": 0.8, "centre_eV": -4.43, "lower_mark_eV": -5.4, "upper_mark_eV": -2.3}, "O 2p": {"electrons_per_atom": 4.8, "centre_eV": -2.94, "lower_mark_eV": -5.3, "upper_mark_eV": -0.9}}, "shares_within_0.3_eV_of_the_valence_band_top_percent": {"Ag 4d": 49, "O 2p": 44, "Pa 5f": 2, "Pa 6d": 1, "the rest": 3}, "shares_within_0.3_eV_of_the_conduction_band_bottom_percent": {"Pa 5f": 99}, "shares_of_the_highest_filled_state_percent": {"O 2p": 52, "Ag 4d": 44, "Pa 5f": 1, "Pa 6d": 1, "the rest": 2}, "shares_of_the_lowest_empty_state_percent": {"Pa 5f": 99}}, "ground_state": {"method": "r²SCAN", "program": "our DFT code", "energy_above_hull_meV_per_atom": 32, "magnetic_order": "none"}, "run_times": {"this_property": ["Our DFT code, r²SCAN single point with density of states (16 atoms, 100 k-points, 968-point k-mesh for the density of states): 64 s on 16 vCPUs (Intel Xeon)."]}}